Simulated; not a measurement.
{"formula": "Pb2SbAt", "space_group": "R-3m", "property": "optical response and colour of a metal", "method": {"name": "r²SCAN+rVV10", "program": "dft", "known_error": "In our tests on 21 metals, its reflectance near 633 nm missed the measured one by 4 percentage points in the median, but by 19 to 28 in copper, TiN and AuAl₂, and in an earlier test by 38 in VN."}, "notes": ["The spectrum is that of independent particles, without local fields or spin–orbit coupling. The free electrons' damping isn't calculated, but taken as 0.1 eV. The transitions between bands are smeared by 0.1 eV, and their lifetimes, which would smooth peaks and dips, are left out.", "A reflectance is a flat surface's at normal incidence, and the colour is that of its mirror reflection in daylight. They and ε are means over polarisations. The film is free-standing and has that mean ε, and the sunlight is AM1.5G. The sphere is far smaller than the wavelength, and a value for a range is a mean over photon energy.", "The remaining notes are on the crystal's structure and ground state.", "Nearly all the compounds of At from which the hull is built are copies of like elements' compounds, so a missing competing phase is likelier than usual.", "Spin–orbit coupling, left out unless a result names it, is strong in At. In our r²SCAN tests it raised four astatides' formation energies by 0.2 eV per At atom, lowered KAtF₄'s by as much, and narrowed the astatides' gaps by up to 0.9 eV."], "caution": "Some of these results are doubtful; see the notes after them.", "structure": {"cell": {"a": 4.617, "c": 23.668}, "sites": [["Pb", "6c", 0, 0, 0.2642], ["Sb", "3a", 0, 0, 0], ["At", "3b", 0, 0, 0.5]], "relaxed_in": "r²SCAN+rVV10", "starting_structure": "a guess, made by putting other elements into another crystal's structure, with its cell estimated from like compounds, by learned potentials and a fit to DFT's volumes"}, "values": {"unscreened_plasma_energy_of_free_electrons_eV": null, "polarisation_of_plasmon_and_onset": "none, as they are those of the mean ε", "lowest_plasmon_eV": null, "interband_onset_eV": null, "reflectance_percent": {"450 nm": 68, "550 nm": 60, "633 nm": 62, "650 nm": 61}, "permittivity_at_633_nm": {"ε1": 12, "ε2": 42}, "interband_ε2": {"0.5 eV": 2.7, "0.75 eV": 5.6, "1 eV": 8.5, "1.25 eV": 12, "1.5 eV": 21, "2 eV": 40, "3 eV": 20, "5 eV": 2.9}, "colour_CIELAB": {"L*": 83, "a*": 2, "b*": -6, "C*": 6}, "sunlight_absorbed_by_an_opaque_piece_percent": 42, "daylight_through_a_10_nm_film_percent": 11, "width_of_hyperbolic_range_eV": 0.0, "absorption_of_a_small_sphere_in_water_um2_per_um3": {"400 to 700 nm": 7.3, "700 to 1350 nm": 1.3}, "mean_interband_ε2_from_800_to_2500_nm": 9.8}, "ground_state": {"method": "r²SCAN+rVV10", "program": "dft", "energy_above_hull_meV_per_atom": 0, "magnetic_order": "none"}, "notes_on_the_results": {"notes": ["In this method it is a semimetal, whose few free carriers depend on how the Fermi level is smeared. Their plasma energy comes out about 0.3 eV (0.3 across c and 0.2 along c), which is too rough to count as a value, and the plasmon gets none either.", "Up to 8 eV, the mean ε₂ of the transitions between bands has local peaks of 43 at 1.9 eV, 39 at 2.5 eV and 4.5 at 7.2 eV. It is already over 1 at 0.3 eV, the lowest energy that is looked at, so no onset is given.", "At 633 nm, by axis, ε is 6.2 + 50i across c and 24 + 24i along c. Depending on the polarisation, it reflects 66% across c and 53% along c, a contrast of 13 points.", "The absorption of a small sphere of it in water has no strong, clear peak between 0.5 and 5 eV, but rises to 210 μm² per μm³ by 5 eV. The sphere's plasmon needs ε₁ near −3.5 and a small ε₂.", "From 6.13 eV to 6.62 eV, ε₁ is negative for one polarisation and positive for another, and that is the widest of several such stretches. But to count as hyperbolic it has to be larger in size than ε₂ in both, and no such range is 0.05 eV wide. Within that stretch it comes nearest at 6.45 eV, where ε is 1.2 + 1.9i across c and −1.1 + 1.6i along c.", "The remaining notes are on the crystal's structure and ground state.", "The ground state's bands, in r²SCAN+rVV10, touch or overlap only slightly, and that functional can close a real gap.", "Spin–orbit coupling takes the ground state's density of states at the Fermi level from 0.01 to 0.04 per eV per atom."]}, "run_times": {"this_property": ["r²SCAN+rVV10 single point with independent-particle optics (4 atoms, 500 k-points, 39 empty bands, k·p interpolation between the k-points): 30 min on 4 vCPUs (Intel Xeon)."]}}